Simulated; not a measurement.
{"formula": "C7H11NO7", "space_group": "P2_1", "property": "relaxed structure and formation energy", "method": {"name": "r²SCAN+rVV10", "program": "dft", "known_error": "On molecular and organic crystals with hydrogen in our tests, none with a Hubbard U, it put 14 formation energies 0.1 eV per atom below their measured enthalpies, and made volumes 5% too small, on average. Its competing phases and elements may have used any of our builds. Put on one zero, their energies agreed within 0.13 meV per atom in nine of ten, but about one magnetic run in fifty ended in another state."}, "notes": ["The hull is built from a list of measured and predicted phases of these elements, in the same method. Most of those were relaxed by a learned potential and then loosely by DFT, which in a few left the potential's cell as it was.", "The formation energy leaves out zero-point energy, which matters with so much hydrogen, and in our tests those of compounds rich in N–H bonds lay 0.06 to 0.19 eV per atom below their measured enthalpies.", "The cohesive energy is relative to free atoms, and not to free molecules.", "An organic compound can lie far above the hull and still keep, since its bonds change only over high barriers.", "The groups are judged by their atoms' distances, and leave out bonds to metals.", "A label such as C1 counts that element's sites, in the structure's order.", "The formation energy is relative to graphite, H₂ molecules, O₂ molecules and N₂ molecules.", "Our list of phases has no other structure of this formula, so none was compared.", "In a crystal of molecules, the gap in r²SCAN+rVV10 was typically 35 to 45% narrower than by G₀W₀ in our tests."], "structure": {"cell": {"a": 6.98, "b": 6.244, "c": 10.045, "beta": 96.17}, "sites": [["C", "2a", 0.0153, 0, 0.4989], ["C", "2a", 0.1869, 0.4724, 0.1337], ["C", "2a", 0.1992, 0.4932, 0.5165], ["C", "2a", 0.2894, 0.5903, 0.7615], ["C", "2a", 0.3056, 0.6704, 0.1805], ["C", "2a", 0.3254, 0.535, 0.6233], ["C", "2a", 0.4849, 0.1135, 0.7795], ["H", "2a", 0.0134, 0.5489, 0.7134], ["H", "2a", 0.0785, 0.0557, 0.8387], ["H", "2a", 0.1585, 0.8713, 0.0338], ["H", "2a", 0.1894, 0.3568, 0.2156], ["H", "2a", 0.2488, 0.3972, 0.0498], ["H", "2a", 0.2596, 0.4542, 0.4248], ["H", "2a", 0.2444, 0.7456, 0.2647], ["H", "2a", 0.3023, 0.0141, 0.6359], ["H", "2a", 0.3554, 0.7564, 0.9868], ["H", "2a", 0.3778, 0.9598, 0.0957], ["H", "2a", 0.4776, 0.5312, 0.6094], ["O", "2a", 0.002, 0.036, 0.9133], ["O", "2a", 0.0931, 0.9939, 0.6181], ["O", "2a", 0.1098, 0.0117, 0.3981], ["O", "2a", 0.1171, 0.5847, 0.7977], ["O", "2a", 0.3635, 0.1389, 0.8574], ["O", "2a", 0.4294, 0.6405, 0.8428], ["O", "2a", 0.4515, 0.0377, 0.6584], ["N", "2a", 0.2974, 0.8251, 0.0684]], "relaxed_in": "r²SCAN+rVV10", "before_relaxation": {"source": "a measured one from the Crystallography Open Database", "space_group": "P2_1", "cell": {"a": 6.953, "b": 6.563, "c": 10.428, "beta": 97.09}, "sites": [["C", "2a", 0.0141, 0, 0.493], ["C", "2a", 0.1844, 0.4684, 0.1374], ["C", "2a", 0.2025, 0.4961, 0.5262], ["C", "2a", 0.2899, 0.5762, 0.7654], ["C", "2a", 0.3045, 0.6578, 0.1775], ["C", "2a", 0.327, 0.5303, 0.6311], ["C", "2a", 0.4842, 0.1021, 0.7808], ["H", "2a", 0.013, 0.5372, 0.724], ["H", "2a", 0.068, 0.0442, 0.853], ["H", "2a", 0.18, 0.8352, 0.042], ["H", "2a", 0.182, 0.3752, 0.21], ["H", "2a", 0.234, 0.4012, 0.071], ["H", "2a", 0.253, 0.4652, 0.453], ["H", "2a", 0.255, 0.7292, 0.248], ["H", "2a", 0.322, 0.0142, 0.638], ["H", "2a", 0.351, 0.7402, 0.997], ["H", "2a", 0.373, 0.9082, 0.085], ["H", "2a", 0.464, 0.5252, 0.6211], ["O", "2a", 0.0048, 0.0251, 0.9145], ["O", "2a", 0.0908, 0.9904, 0.6072], ["O", "2a", 0.1093, 0.0125, 0.3972], ["O", "2a", 0.1167, 0.5769, 0.7952], ["O", "2a", 0.3637, 0.1207, 0.8539], ["O", "2a", 0.4308, 0.6128, 0.8472], ["O", "2a", 0.4536, 0.0328, 0.6631], ["N", "2a", 0.298, 0.7984, 0.0657]]}}, "values": {"formation_energy_eV_per_atom": -0.662, "energy_above_hull_meV_per_atom": 159, "cohesive_energy_eV_per_atom": 4.68, "band_gap_eV": 3.54, "gap_is_direct": false, "least_direct_gap_eV": 3.57, "density_g_per_cm3": 1.69, "volume_Å3_per_atom": 8.37, "magnetic_order": "none", "covalent_groups_of_non_metals_per_formula_unit": {"C4H3O4": 1, "C3H8NO3": 1}, "dimensions_of_bonding": 0, "is_polar": true, "nearest_neighbours_Å": {"H–O": 0.97, "H–N": 1.03, "C–H": 1.08, "C–O": 1.22}, "neighbours": {"C1, C4 and C7": "2 O at 1.22 to 1.30 Å (121 to 125° apart) and 1 C at 1.48 to 1.52 Å", "C2": "2 H at 1.09 Å (109° apart), 1 O at 1.41 Å and 1 C at 1.53 Å (O–C–C 109°)", "C3 and C6": "1 H at 1.08 to 1.09 Å and 2 C at 1.34 to 1.49 Å (C–C–C 129 to 130°)", "C5": "1 H at 1.09 Å, 1 N at 1.48 Å and 2 C at 1.52 and 1.53 Å", "H1": "2 O at 1.08 and 1.36 Å (176° apart)", "H2": "1 O at 0.97 Å, facing 1 O at 2.05 Å (O–H···O 125°)", "H3 and H10": "1 N at 1.03 to 1.04 Å, facing 1 O at 1.81 to 1.85 Å (N–H···O 147 to 164°)", "H4, H5, H6, H7 and H11": "1 C at 1.08 to 1.09 Å", "H8": "1 O at 1.05 Å, facing 1 O at 1.46 Å (O–H···O 174°)", "H9": "1 N at 1.05 Å, facing 1 O at 1.74 Å (N–H···O 174°)", "O1, O4 and O7": "1 H at 0.97 to 1.08 Å and 1 C at 1.29 to 1.41 Å", "O2, O5 and O6": "1 C at 1.22 to 1.26 Å", "O3": "1 C at 1.27 Å and 1 H at 1.36 Å", "N": "3 H (1 at 1.03, 1 at 1.04 and 1 at 1.05 Å) and 1 C at 1.48 Å"}, "lowest_mixture_of_other_formulas": [{"formula": "NH4HCO3", "space_group": "Pccn", "share_of_atoms": 0.385, "formation_energy_eV_per_atom": -0.965, "structure_is_from": "the Materials Project"}, {"formula": "H2O", "space_group": "R-3", "share_of_atoms": 0.346, "formation_energy_eV_per_atom": -1.067, "structure_is_from": "the Materials Project"}, {"formula": "C", "share_of_atoms": 0.211}, {"formula": "CO2", "space_group": "Pa-3", "share_of_atoms": 0.058, "formation_energy_eV_per_atom": -1.384, "structure_is_from": "the Materials Project"}], "energy_above_that_mixture_meV_per_atom": 159}, "measured": ["Measured at 297 K: a = 6.953 Å, b = 6.563 Å, c = 10.428 Å and β = 97.09° (Arkhipov et al., Acta Crystallographica C, 2013; COD 2018980). The relaxed volume is 7.8% smaller. In the measured cell, the relaxed fractional coordinates put every atom but H within 0.13 Å of its measured place, and every H within 0.34 Å. A measured place of H is often rough, above all where it was found with X-rays, which hardly see H and put it too near the atom that it is bonded to."], "notes_on_the_results": {"notes": ["DFT reaches this structure both by itself and after a learned potential has taken the relaxation's first steps. No distortion of lower symmetry was looked for, except any that an order of spins or orbitals brings, so the crystal may be unstable against one.", "Its volume ends 8% smaller than in the measured structure from which it began. The calculation leaves out thermal and zero-point expansion.", "The strongest bonds, judged by their lengths, form separate C₃H₈O₃N and C₄H₃O₄ groups, and the shortest contact between those is H–O at 1.46 Å. Between atoms other than H it is O–O at 2.51 Å.", "No moments survive from a start with parallel spins.", "The band gap is indirect, from the zone-boundary point k = (0, 0, 0.5) to a point near k = (0, 0.4, 0). The least direct gap lies at the zone-boundary point k = (0, 0, 0.5). Here k is in the reciprocal axes of the conventional cell."]}, "run_times": {"relaxation_and_ground_state": ["The learned potential PET-MAD, first guess at the structure, which DFT may not use (52 atoms): 38 s on 4 vCPUs (AMD EPYC).", "r²SCAN+rVV10 single point, 2 runs (52 atoms, 24 k-points, spin-polarised): 13 to 24 s each on 16 vCPUs.", "r²SCAN+rVV10 relaxation, 4 runs (52 atoms): from 11 s (18 k-points, 8 steps) to 55 s (24 k-points, 15 steps) on 16 vCPUs, summing to 2.2 min.", "r²SCAN+rVV10 single point with band energies, 2 runs (52 atoms, 24 k-points): 11 s (bands at 22 k-points) and 33 s (bands at 62 k-points) on 16 vCPUs.", "Together these used 59 vCPU-minutes."]}}